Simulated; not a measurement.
{"formula": "Cs2SrEuSb2", "space_group": "P-4m2", "property": "refractive index and optical absorption", "method": {"name": "r²SCAN+rVV10 by independent particles, moved to HSE06's gap, without excitons, local fields, phonons or spin–orbit coupling", "program": "dft", "known_error": "In our test on PbTe, whose gap spin–orbit coupling nearly closes, this method falsely made it a solar cell of 28% efficiency."}, "notes": ["The onsets share the error of HSE06's gap. In our tests on three rock-salt chalcogenides of divalent europium, HSE06's gap was 1 to 1.5 eV narrower than the measured one, and we have no test on its other compounds.", "The remaining notes are on the crystal's structure and ground state.", "r²SCAN can make the volume of a compound of divalent Eu 5% too small.", "r²SCAN puts europium's filled 4f states too high, so the real gap may be much wider than r²SCAN's.", "With spin–orbit coupling a gap in r²SCAN+rVV10 is usually too narrow, so it needn't be nearer the real one than the gap without.", "r²SCAN+rVV10 can choose the wrong magnetic order, or give one to a crystal that really has none."], "caution": "Some of these results are doubtful; see the notes after them.", "structure": {"cell": {"a": 5.616, "c": 8.792}, "sites": [["Cs", "2g", 0, 0.5, 0.3687], ["Sr", "1a", 0, 0, 0], ["Eu", "1b", 0.5, 0.5, 0], ["Sb", "2g", 0, 0.5, 0.8051]], "relaxed_in": "r²SCAN+rVV10", "starting_structure": "a calculated one from the Open Quantum Materials Database"}, "values": {"refractive_index_at_long_wavelengths": 2.32, "electronic_permittivity": 5.37, "refractive_index_at_589_nm": 2.68, "refractive_index_at_589_nm_by_polarisation": {"across c": 2.69, "along c": 2.65}, "birefringence_at_long_wavelengths": 0.003, "birefringence_at_589_nm": 0.046, "abbe_number": null, "onset_of_direct_absorption_at_1_per_μm_eV": 2.01, "onset_above_band_gap_eV": 0.1, "onset_of_direct_absorption_at_10_per_μm_eV": 3.29, "direct_absorption_at_589_nm_per_μm": 3.4, "efficiency_of_an_ideal_solar_cell_0.5_μm_thick_by_direct_absorption_percent": 21.3}, "ground_state": {"method": "r²SCAN+rVV10", "program": "dft", "energy_above_hull_meV_per_atom": 2, "magnetic_order": "antiferromagnetic"}, "notes_on_the_results": {"notes": ["Spin–orbit coupling takes much of r²SCAN+rVV10's gap, so this spectrum, which lacks it, may be far from the real one.", "Every transition is moved up by 1.23 eV, which makes the least direct gap 1.92 eV, as in HSE06. That is also its band gap.", "The transition across r²SCAN+rVV10's least direct gap is weak: its Kane energy 2|p|²/m is 0.02 eV, as a mean over polarisations (0.03 across c and 0.00 along c). That is summed over the 6 transitions within about 0.03 eV of the lowest. The first transition at that point whose mean Kane energy is 1 eV or more lies 1.28 eV higher.", "The polarisations' onsets lie close together: their spread, from where one reaches 1 per μm to where all do, is 0.03 eV.", "Up to 9 eV, the mean ε₂, smoothed by 0.1 eV, has peaks of 1.4 at 2.3 eV, 10 at 5.1 eV and 2.6 at 7.4 eV.", "Light of 589 nm lies above the direct gap, so the index there is the real part of a complex one, which we haven't tested and which can change fast with the wavelength. The mean index doesn't rise from 656 nm to 486, where it is 2.57 and 2.50, so it has no Abbe number.", "Sunlight (AM1.5G) offers 16.6 mA/cm² above the band gap of 1.92 eV, of which a film 500 nm thick on a mirror, with no reflection at its front, absorbs 14.3. With only the radiative loss of a perfect absorber with that gap, a film's efficiency would be 21.3%. That is as uncertain as the absorption near the edge.", "The shift exceeds the gap that it corrects, so the strength of the absorption near the edge is uncertain. Where that absorption is strong, the index is uncertain too, even at long wavelengths. In a magnet one shift for all transitions is crude, and those within an ion's own shell, which colour many such crystals, are missing. If p, d or f levels of Sb form a band edge, spin–orbit coupling mixes them, which can brighten a weak or forbidden transition, though not one that parity forbids. r²SCAN+rVV10 misplaces the f levels of Eu, so the transitions from or to them are unreliable.", "Spin–orbit coupling, which is left out, narrows the band gap by an estimated 0.29 eV, and may move the onsets by as much. The absorption at 589 nm could then be much stronger."]}, "run_times": {"this_property": ["HSE06 single point with band energies (12 atoms, 3×3×3 k-mesh, bands at 5 k-points, spin-polarised): 78 s on 16 vCPUs (Intel Xeon).", "r²SCAN+rVV10 single point with independent-particle optics (12 atoms, 96 k-points, 48-point k-mesh for the optics, 200 bands, k·p interpolation between the k-points, spin-polarised): 47 s on 16 vCPUs (AMD EPYC).", "r²SCAN+rVV10 single point with independent-particle optics (12 atoms, 96 k-points, 1 k-point for the optics, 57 empty bands, spin-polarised): 62 s on 16 vCPUs (Intel Xeon).", "Together these used 50 vCPU-minutes."]}}